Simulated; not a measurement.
{"formula": "Cr3B7O13F", "space_group": "F-43c", "property": "dielectric response", "method": {"name": "r²SCAN+U (U = 1 eV on Cr) finite displacements for the vibrations and the Born charges, by forces and Berry phases, and HSE06 perturbation theory for the electronic permittivity, at 0 K, in its magnetic order and averaged over that order's domains", "program": "dft", "known_error": "In our tests of this method on magnetic insulators in which HSE06 gave a value, most of them with a U, the electronic permittivity was typically 5% from the measured one (12 crystals, whose mean errors reached 10%), and the static one typically 7% (15, many measured at room temperature, whose mean errors reached 21%)."}, "notes": ["Perturbation theory here doesn't take r²SCAN with spin, so the electronic permittivity is HSE06's, on the same structure.", "The indices and the reflectance, at normal incidence, hold well below the gap and above the vibrations, and the polarisability is by Clausius and Mossotti's relation.", "Tensors have x along a and y in the plane of a and b, and a Born tensor is that of the atom at its site's listed position, with a row for each direction of the field. An element's sites are numbered in the structure's order.", "The listed frequencies are harmonic, at Γ and transverse, with each degenerate set given once, and a negative one is imaginary. Stability away from Γ wasn't calculated.", "The remaining notes are on the crystal's structure and ground state.", "In our tests on oxides, the gap in r²SCAN with a U missed measured ones by 0.5 eV on average, and was about as often too wide as too narrow.", "r²SCAN+U can choose the wrong magnetic order, or give one to a crystal that really has none."], "caution": "The crystal's structure or ground state is in some doubt; see the notes after the results.", "values": {"static_permittivity": null, "electronic_permittivity": 2.95, "ionic_permittivity": null, "refractive_index": 1.72, "principal_refractive_indices": [1.719, 1.719, 1.719], "birefringence": 0.0, "reflectance_below_the_gap": 0.07, "electronic_polarisability_Å3_per_formula_unit": 20.7, "static_permittivity_tensor": null, "electronic_permittivity_tensor": [[2.95, 0, 0], [0, 2.95, 0], [0, 0, 2.95]], "born_charges_e": [{"site": "Cr", "mean": 2.21, "tensor": [[1.64, 0, 0], [0, 2.49, 0], [0, 0, 2.49]]}, {"site": "B1", "mean": 2.44, "tensor": [[2.61, 0, 0], [0, 2.36, 0.07], [0, -0.07, 2.36]]}, {"site": "B2", "mean": 2.53, "tensor": [[2.53, -0.01, 0.04], [0.04, 2.53, -0.01], [-0.01, 0.04, 2.53]]}, {"site": "O1", "mean": -2.06}, {"site": "O2", "mean": -1.72, "tensor": [[-1.17, -0.03, 0.45], [-0.01, -1.95, 0.02], [0.5, 0.09, -2.03]]}, {"site": "F", "mean": -1.43}], "infrared_active_frequencies_cm-1": [-141, 136, 188, 257, 289, 319, 377, 467, 509, 593, 627, 689, 819, 890, 973, 981, 1067, 1104, 1189], "permittivity_that_each_adds": null, "other_optical_frequencies_cm-1": [-42, 48, 138, 199, 220, 240, 284, 342, 360, 371, 387, 408, 420, 466, 484, 522, 572, 618, 635, 645, 651, 687, 726, 782, 831, 885, 900, 948, 967, 978, 993, 1067, 1077, 1157, 1167, 1194, 1243, 1263], "highest_polar_longitudinal_frequency_cm-1": 1278}, "structure": {"cell": {"a": 12.074}, "sites": [["Cr", "24c", 0, 0.25, 0.25], ["B", "24d", 0.25, 0, 0], ["B", "32e", 0.0801, 0.0801, 0.0801], ["O", "8a", 0, 0, 0], ["O", "96h", 0.0188, 0.0969, 0.1799], ["F", "8b", 0.25, 0.25, 0.25]], "relaxed_in": "r²SCAN+U (U = 1 eV on Cr)", "starting_structure": "a calculated one from the Alexandria database"}, "ground_state": {"method": "r²SCAN+U", "program": "dft", "energy_above_hull_meV_per_atom": 7, "magnetic_order": "antiferromagnetic", "kind_of_order_is_decided_in_this_method": false}, "notes_on_the_results": {"notes": ["The static permittivity is too unsure to count as a result. A vibration at Γ is imaginary, at 141i cm⁻¹, so in r²SCAN+U the crystal would distort, unless zero-point motion or heat holds it. The ions' response holds only at a minimum. Moving the atoms along the vibration at 141i cm⁻¹ would lower the space group to R3c or Iba2, or further, depending on how its components are combined. From the electrons and the real vibrations alone, the static permittivity would be 7.08. That leaves out a polar vibration that came out imaginary or at zero, so a real crystal's value may be far higher for a field along that vibration's dipole.", "The lowest optical vibration's kinetic energy is 66% F and 33% Cr, and the highest one's 74% B and 26% O.", "For comparison, the crystal was relaxed again and calculated wholly in PBEsol, with a U of 2.8 eV on Cr. Its volume there is 0.1% smaller. Its gap on the k-mesh is then 3.01 eV. That gives a mean electronic permittivity of 3.26 and no firm static one, with the lowest vibration at 140i cm⁻¹. That relaxation, and any run in PBEsol with phonons or Berry phases, count in this record's times, but not in its values.", "The remaining notes are on the crystal's structure and ground state.", "The lowest calculated mixture of competing phases rests on the fitted energy of Cr, with which that metal's compounds are usually off by 0.1 eV for each of its atoms, and seldom by over 0.3. Alloys and other metal-rich compounds of Cr are left out in r²SCAN+U, and one of them might lower the mixture.", "The magnetic order is undecided, since the lowest states are too close to rank with confidence.", "The gap depends on the order: in r²SCAN+U and on the same k-points, another state, with a net moment of 4.0 μB per formula unit, has a gap that is 0.36 eV narrower."]}, "run_times": {"this_property": ["r²SCAN+U finite-difference Γ-point phonons with their ground state (48 atoms, 50 k-points, spin-polarised): 96 min on 16 vCPUs (Intel Xeon).", "r²SCAN+U single point with Berry-phase polarisation, 49 runs (48 atoms, 4×4×4 k-mesh, spin-polarised): 37 s to 2.5 min each on 16 vCPUs, summing to 78 min.", "HSE06 single point (48 atoms, 2×2×2 k-mesh, spin-polarised): 20 min on 16 vCPUs (Intel Xeon).", "HSE06 DFPT permittivity and Born charges with their ground state (48 atoms, 2×2×2 k-mesh, further k-points of its own for the field's response, spin-polarised): 16 min on 32 vCPUs (Intel Xeon).", "PBEsol+U single point, 2 runs (48 atoms, 3×3×3 k-mesh, spin-polarised): 11 to 12 s each on 16 vCPUs (Intel Xeon).", "PBEsol+U search for the lowest filling of the orbitals (48 atoms, 9 k-points, spin-polarised, light settings): 23 s on 4 vCPUs (Intel Xeon).", "PBEsol+U relaxation, 2 runs (48 atoms, spin-polarised): 39 s (3×3×3 k-mesh, 7 steps) and 62 s (108 k-points, 2 steps) on 16 vCPUs (Intel Xeon).", "PBEsol+U single point with band energies, 2 runs (48 atoms, 108 k-points, spin-polarised): 94 s (bands at 36 k-points) and 1.7 min (bands at 44 k-points) on 16 vCPUs (Intel Xeon).", "PBEsol+U DFPT Γ-point phonons, permittivity and Born charges with their ground state (48 atoms, 3×3×3 k-mesh, further k-points of its own for the field's response, spin-polarised): 8.2 min on 16 vCPUs (Intel Xeon).", "Together these used 64 vCPU-hours."]}}